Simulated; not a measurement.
{"formula": "Sr2YSbO6", "space_group": "P2_1/c", "property": "Seebeck coefficient against doping and temperature", "of": {"carriers": "electrons"}, "method": {"name": "Boltzmann equation at a constant relaxation time, on HSE06's bands with spin–orbit coupling, as our own script fitted them to its levels and r²SCAN's", "program": "The DFT code and BoltzTraP2 26.3.1", "known_error": "In our only tests with gaps over 1 eV in r²SCAN, on three oxides and TiCoSb, whose gaps reach 2.2 eV, it fell short of all 14 measured coefficients, typically by a third. Our checks add no k-points between the lines that a note describes, so a value can occasionally be off by several times what they show, above all where many bands cross near an edge, as in a supercell."}, "notes": ["Each mass is that of one parabolic band with as many electrons and the same conductivity or Seebeck coefficient.", "The values without an axis are for grains of all orientations side by side. In so low a symmetry the axes are the conductivity's principal ones, which are found anew at each doping and temperature.", "While one sign of carrier conducts, the coefficient depends on how the relaxation time changes with energy, and not on its length. The second set of values has scattering in proportion to the density of states, which in doped crystals missed measurements by more, nearly always falling short, and sometimes had the wrong sign.", "Doping only moves the Fermi level in the static crystal's bands, which is crude at 10²¹ per cm³. Phonon drag and polarons are left out, and whether the crystal can be so doped or so heated isn't calculated.", "The remaining notes are on the crystal's structure and ground state.", "The gap in r²SCAN is typically 20 to 30% too narrow, by our tests."], "caution": "The crystal's structure or ground state is in some doubt; see the notes after the results.", "structure": {"cell": {"a": 5.814, "b": 5.865, "c": 10.07, "beta": 125.03}, "sites": [["Sr", "4e", 0.2583, 0.0328, 0.7505], ["Y", "2a", 0, 0, 0], ["Sb", "2d", 0.5, 0, 0.5], ["O", "4e", 0.1893, 0.0201, 0.2651], ["O", "4e", 0.2683, 0.7008, 0.039], ["O", "4e", 0.3438, 0.228, 0.0414]], "relaxed_in": "r²SCAN", "starting_structure": "a calculated one from the Materials Project"}, "values": {"net_doping_per_cm3": [1e+18, 1e+19, 1e+20, 1e+21], "seebeck_coefficient_microvolt_per_K": {"300 K": [-382, -194, -61, -40], "600 K": [-481, -287, -133, -74], "900 K": [-562, -367, -200, -103]}, "seebeck_coefficient_with_scattering_by_density_of_states_microvolt_per_K": {"300 K": [-338, -154, -25, -10], "600 K": [-421, -227, -54, -8], "900 K": [-471, -275, -93, -8]}, "seebeck_coefficient_by_axis_microvolt_per_K": {"best conducting": {"300 K": [-383, -194, -62, -38], "600 K": [-481, -287, -133, -72], "900 K": [-562, -367, -199, -106]}, "second": {"300 K": [-382, -194, -61, -41], "600 K": [-481, -287, -133, -77], "900 K": [-562, -367, -200, -101]}, "third": {"300 K": [-382, -194, -61, -39], "600 K": [-481, -287, -133, -74], "900 K": [-563, -368, -202, -102]}}, "conductivity_over_relaxation_time_1e18_per_ohm_m_s": {"300 K": [0.066, 0.66, 6.3, 44], "600 K": [0.064, 0.64, 6.0, 42], "900 K": [0.059, 0.58, 5.5, 40]}, "conductivity_over_relaxation_time_by_axis_1e18_per_ohm_m_s": {"best conducting": {"300 K": [0.068, 0.68, 6.5, 44], "600 K": [0.066, 0.65, 6.2, 43], "900 K": [0.06, 0.6, 5.6, 40]}, "second": {"300 K": [0.066, 0.66, 6.3, 44], "600 K": [0.064, 0.63, 5.9, 43], "900 K": [0.058, 0.58, 5.4, 40]}, "third": {"300 K": [0.065, 0.65, 6.2, 43], "600 K": [0.063, 0.62, 5.8, 42], "900 K": [0.058, 0.57, 5.4, 39]}}, "fermi_level_above_the_conduction_band_bottom_eV": {"300 K": [-0.05, 0.02, 0.18, 0.46], "600 K": [-0.15, -0.03, 0.15, 0.44], "900 K": [-0.29, -0.11, 0.11, 0.42]}, "conductivity_mass_in_electron_masses": {"300 K": [0.43, 0.43, 0.45, 0.64], "600 K": [0.44, 0.44, 0.47, 0.67], "900 K": [0.48, 0.48, 0.52, 0.71]}, "seebeck_mass_in_electron_masses": {"300 K": [0.42, 0.42, 0.45, 1.3], "600 K": [0.45, 0.46, 0.56, 1.3], "900 K": [0.57, 0.58, 0.69, 1.2]}, "highest_power_factor_over_relaxation_time_1e10_W_per_m_K2_s": {"300 K": 7.0, "600 K": 23, "900 K": 42}, "doping_at_that_power_factor_per_cm3": {"300 K": 8e+20, "600 K": 9e+20, "900 K": 1e+21}, "seebeck_coefficient_at_that_power_factor_microvolt_per_K": {"300 K": -45, "600 K": -78, "900 K": -105}, "with_a_coefficient_of_at_least_100_microvolt_per_K": {"highest_power_factor_over_relaxation_time_1e10_W_per_m_K2_s": {"300 K": 2.7, "600 K": 19}, "doping_at_that_power_factor_per_cm3": {"300 K": 3e+19, "600 K": 4e+20}, "seebeck_coefficient_at_that_power_factor_microvolt_per_K": {"300 K": -129, "600 K": -101}}, "gap_of_these_bands_eV": 5.78}, "ground_state": {"method": "r²SCAN", "program": "dft", "energy_above_hull_meV_per_atom": 0, "magnetic_order": "none"}, "notes_on_the_results": {"notes": ["The bands are r²SCAN's, corrected by a fit to HSE06's own levels at 38 k-points. Near the edges the fit misses a point that is left out of it by about 5 meV, on average.", "The bands have a gap of 5.78 eV, against a gap of 4.79 eV in r²SCAN with spin–orbit coupling.", "Within 0.3 eV of their bottom, the conduction bands have minima at Γ (one valley) and at Γ (one valley, 0.24 eV higher).", "The sums count the calculated bands' states within 1.2 eV of the band edges, with BoltzTraP2's limit on the Fermi function's argument (fd._FD_XMAX) set to 60. For the second set, our script finds the mean squared velocity at each energy in bins of 0.005 meV, on up to eight randomly shifted k-meshes.", "BoltzTraP2 interpolated the bands from 703 k-points that symmetry leaves distinct, and misses further points near the edges by about 1 meV. The crystal's lattice planes lie up to 8.2 Å apart, so each k-point near a band edge was put on a line of 12 across the zone, at right angles to those planes. As a check, the sums were repeated with lines of half as many, and with a Fourier series that is smoother from one line to the next, each time with other random shifts. That changes the given tables of Seebeck coefficients and conductivities by 1% or less, with a coefficient's size taken as at least 86 μV/K and at most 500.", "The highest power factor is sought among the dopings of 10¹⁷ to 10²¹ per cm³ that give the coefficient the carriers' own sign, and leave the Fermi level within 0.5 eV of the gap. At 300 and 600 K its coefficient is under 100 μV/K in size, so the carriers' own conduction of heat would leave a poor thermoelectric.", "The remaining notes are on the crystal's structure and ground state.", "Learned potentials relaxed some other structures of this formula and put them higher, and DFT didn't calculate them, so one may still be lower."]}, "run_times": {"this_property": ["r²SCAN+SOC single point with band energies, 11 runs (20 atoms, 36 k-points): from 20 s (bands at 8 k-points) to 2.4 min (bands at 91 k-points) on 16 vCPUs, summing to 14 min.", "Gaussian-process model of a hybrid's correction to the bands, 3 runs: 1 to 2 s each on 4 vCPUs (AMD EPYC), summing to 5 s.", "HSE06+SOC single point with band energies, 3 runs (20 atoms, 18 k-points, light settings): from 88 s (bands at 9 k-points) to 1.8 min (bands at 12 k-points) on 32 vCPUs (AMD EPYC), summing to 5.1 min.", "BoltzTraP2, band interpolation and Boltzmann transport, 3 runs (20 atoms, 19 bands): from 42 s (703 irreducible k-points) to 49 s (433 irreducible k-points) on 4 vCPUs (AMD EPYC), summing to 2.3 min.", "BoltzTraP2, band interpolation and search for valleys (20 atoms, 19 bands, 256 irreducible k-points): 6 s on 4 vCPUs (AMD EPYC).", "Together these used 6.7 vCPU-hours."]}}